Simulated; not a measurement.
{"formula": "AgCu5Cl12", "space_group": "P-1", "property": "relaxed structure and formation energy", "method": {"name": "r²SCAN+U+rVV10 (U = 3 eV on Cu)", "program": "dft", "known_error": "On oxides, oxysalts and halides of mono- and divalent Cu in our tests, each left out of the fit of its elements' energies, it missed measured formation enthalpies by 0.02 eV per atom on average. Its competing phases and elements may have used any of our builds. Put on one zero, their energies agreed within 0.13 meV per atom in nine of ten, but about one magnetic run in fifty ended in another state."}, "notes": ["The hull is built from a list of measured and predicted phases of these elements, in the same method. Most of those were relaxed by a learned potential and then loosely by DFT, which in a few left the potential's cell as it was.", "The energies of the metals with a U, and of O₂, F₂ and Cl₂, each have a shift that is fitted to measured formation enthalpies.", "A label such as Cu1 counts that element's sites, in the structure's order.", "The formation energy is relative to fcc Ag, Cu's fitted energy and Cl₂'s fitted energy.", "r²SCAN+U+rVV10 can choose the wrong magnetic order, or give one to a crystal that really has none.", "Where Cu is beyond divalent, the gap and the moments can be false: r²SCAN with a U gave both to LaCuO₃, whose films are paramagnetic metals (Wang et al., arXiv:2504.07369, 2025)."], "caution": "Some of these results are doubtful; see the notes after them.", "structure": {"cell": {"a": 3.695, "b": 9.031, "c": 12.043, "alpha": 96.54, "beta": 74.74, "gamma": 97.07}, "sites": [["Ag", "1a", 0, 0, 0], ["Cu", "1f", 0.5, 0, 0.5], ["Cu", "2i", 0.1718, 0.3338, 0.4987], ["Cu", "2i", 0.2785, 0.6604, 0.0064], ["Cl", "2i", 0.2328, 0.8691, 0.1305], ["Cl", "2i", 0.2396, 0.1133, 0.3816], ["Cl", "2i", 0.2811, 0.451, 0.8812], ["Cl", "2i", 0.0988, 0.5523, 0.6176], ["Cl", "2i", 0.1731, 0.2332, 0.1136], ["Cl", "2i", 0.5504, 0.7783, 0.3857]], "relaxed_in": "r²SCAN+U+rVV10 (U = 3 eV on Cu)", "before_relaxation": {"source": "a calculated one from the Alexandria database", "space_group": "P-1", "cell": {"a": 4.052, "b": 9.066, "c": 13.02, "alpha": 97.72, "beta": 90.21, "gamma": 92.08}, "sites": [["Ag", "1a", 0, 0, 0], ["Cu", "1f", 0.5, 0, 0.5], ["Cu", "2i", 0.1672, 0.3336, 0.4998], ["Cu", "2i", 0.1861, 0.669, 0.0196], ["Cl", "2i", 0.1432, 0.8613, 0.1452], ["Cl", "2i", 0.1618, 0.1109, 0.3942], ["Cl", "2i", 0.167, 0.4733, 0.8932], ["Cl", "2i", 0.1735, 0.5564, 0.6057], ["Cl", "2i", 0.4507, 0.2102, 0.074], ["Cl", "2i", 0.4957, 0.7772, 0.3942]]}}, "values": {"formation_energy_eV_per_atom": -0.691, "energy_above_hull_meV_per_atom": 19, "band_gap_eV": 0.46, "gap_is_direct": false, "least_direct_gap_eV": 0.91, "density_g_per_cm3": 3.69, "volume_Å3_per_atom": 21.3, "magnetic_order": "ferrimagnetic", "kind_of_order_is_decided_in_this_method": true, "net_moment_μB_per_formula_unit": 0.0, "dimensions_of_bonding": 2, "is_polar": false, "nearest_neighbours_Å": {"Cu–Cl": 2.26, "Ag–Cl": 2.45}, "neighbours": {"Ag": "6 Cl (2 at 2.45, 2 at 2.49 and 2 at 3.03 Å) [AgCl₆ octahedron, uneven bonds, angles 72 to 108°]", "Cu1 and Cu2": "6 Cl (4 at 2.30 to 2.31 and 2 at 2.79 to 2.85 Å) [CuCl₆ octahedron, uneven bonds, angles 85 to 95°]", "Cu3": "6 Cl (4 at 2.26 to 2.33 and 2 at 2.71 to 2.79 Å) [CuCl₆ octahedron, uneven bonds, angles 86 to 94°]", "Cl1": "1 Cu at 2.26 Å and 2 Ag at 2.45 and 3.03 Å", "Cl2, Cl4 and Cl6": "3 Cu (2 at 2.30 to 2.31 and 1 at 2.79 to 2.85 Å, the nearest two 95° apart)", "Cl3": "3 Cu (1 at 2.28, 1 at 2.33 and 1 at 2.71 Å, the nearest two 93° apart)", "Cl5": "2 Cu at 2.33 and 2.79 Å and 1 Ag at 2.49 Å"}, "shortest_distances_of_other_pairs_Å": {"Cu–Cu": 3.35, "Ag–Cu": 3.37, "Ag–Ag": 3.7}, "lowest_mixture_of_other_formulas": [{"formula": "CuCl2", "space_group": "C2/m", "share_of_atoms": 0.833, "formation_energy_eV_per_atom": -0.754, "structure_is_from": "the Materials Project"}, {"formula": "Ag3Cl5", "space_group": "C2/m", "share_of_atoms": 0.148, "formation_energy_eV_per_atom": -0.551, "structure_is_by_analogy": true}, {"formula": "Cl2", "share_of_atoms": 0.018}], "energy_above_that_mixture_meV_per_atom": 19}, "notes_on_the_results": {"notes": ["DFT reaches this structure both by itself and after a learned potential has taken the relaxation's first steps. No distortion of lower symmetry was looked for, except any that an order of spins or orbitals brings, so the crystal may be unstable against one.", "The crystal's relaxation moved far from the starting structure.", "Through its 6 Cl, Ag shares edges with 2 Ag and 4 Cu. Through their 6 Cl, Cu1 and Cu2 each share edges with 6 Cu. Through its 6 Cl, Cu3 shares edges with 2 Ag and 4 Cu.", "The strongest bonds, judged by their lengths, form layers, and the shortest contact between those is Cl–Cl at 3.53 Å.", "Occupations of the d shells' natural orbitals, out of 1 for each spin, with U = 3 eV on Cu: Cu1, majority 1.00 × 3, 0.99 × 2 and minority 1.00 × 3, 0.99, 0.46; Cu2, majority 1.00 × 3, 0.99 × 2 and minority 1.00 × 3, 0.99, 0.46; Cu3, majority 1.00 × 3, 0.99 × 2 and minority 1.00 × 3, 0.99, 0.46.", "The electrons with a U may settle in several states, and this is the lowest that a search found in this cell.", "The band gap runs from the top of the valence bands at the zone-boundary point k = (0, 0, 0.5) in the spin of the positive moments to the bottom of the conduction bands at the zone-boundary point k = (0.5, 0, 0) in the other. The least direct gap within one spin lies at Γ. Here k is in the reciprocal axes of the conventional cell.", "The crystal has moments on Ag, which has no U, and in our tests on such compounds the gap in r²SCAN+U+rVV10 was typically a third of HSE06's."]}, "run_times": {"relaxation_and_ground_state": ["The learned potential PET-MAD, first guess at the structure, which DFT may not use (18 atoms): 16 s on 4 vCPUs (AMD EPYC).", "r²SCAN+U+rVV10 single point, 4 runs (18 atoms, spin-polarised): from 40 s (60 k-points, light settings) to 69 s (64 k-points, light settings) on 16 vCPUs (Intel Xeon), summing to 3.4 min.", "r²SCAN+U+rVV10 search for the lowest filling of the orbitals, 3 runs (18 atoms, spin-polarised, light settings): from 66 s to 76 s (both of those: 6 k-points) on 4 vCPUs (Intel Xeon), summing to 3.5 min.", "r²SCAN+U+rVV10 single point, 58 runs: from 11 s (18 atoms, 20 k-points, spin-polarised) to 85 s (36 atoms, 32 k-points, spin-polarised, light settings) on 16 vCPUs, summing to 31 min.", "r²SCAN+U+rVV10 relaxation, 8 runs (spin-polarised): from 17 s (18 atoms, 24 k-points, 2 steps) to 3.2 min (36 atoms, 60 k-points, 5 steps) on 16 vCPUs (Intel Xeon), summing to 9.0 min.", "r²SCAN+U+rVV10 single point with band energies, 2 runs (18 atoms, 120 k-points, spin-polarised): 49 s (bands at 51 k-points) and 84 s (bands at 217 k-points) on 16 vCPUs (Intel Xeon).", "Together these used 12 vCPU-hours."]}}